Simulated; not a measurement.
{"formula": "BaSc2Bi2S", "space_group": "P4/mmm", "property": "electric field gradients and quadrupole couplings", "method": {"name": "r²SCAN+rVV10", "program": "dft", "known_error": "In our tests on 74 crystals, 83 quadrupole couplings of various elements lay typically 10% from the measured ones, and within 25% four times in five, though small ones can be far off."}, "notes": ["The gradients are for atoms at rest. Vzz is the tensor's principal value of largest size. A coupling is the size of eQVzz/h, for the isotope's tabulated quadrupole moment Q (Stone, IAEA, INDC(NDS)-0833, 2021, and for Bi arXiv:2503.19488). The gradients are calculated with harder PAW data than usual, which can change the gradients at elements other than Bi by about a tenth.", "Spin–orbit coupling is left out, which can move the gradients at and beside Bi. In our tests it moved some heavy elements' by next to nothing, and Bi's in Bi₂Se₃ by over half."], "caution": "Some of these results are doubtful; see the notes after them.", "structure": {"cell": {"a": 4.905, "c": 7.188}, "sites": [["Ba", "1a", 0, 0, 0], ["Sc", "2e", 0, 0.5, 0.5], ["Bi", "2h", 0.5, 0.5, 0.233], ["S", "1b", 0, 0, 0.5]], "relaxed_in": "r²SCAN+rVV10", "starting_structure": "a calculated one from the Alexandria database"}, "values": {"sites": {"Ba": {"Vzz_1e21_V_per_m2": -0.84, "asymmetry": 0.0, "isotope": "137Ba", "quadrupole_coupling_size_MHz": 4.8, "highest_NQR_line_MHz": 2.4}, "Sc": {"Vzz_1e21_V_per_m2": 5.19, "asymmetry": 0.94, "isotope": "45Sc", "quadrupole_coupling_size_MHz": 27.6, "highest_NQR_line_MHz": 5.35}, "Bi": {"Vzz_1e21_V_per_m2": 35.7, "asymmetry": 0.0, "Vzz_axis": "along c (towards a neighbouring Bi)", "isotope": "209Bi", "quadrupole_coupling_size_MHz": 364, "highest_NQR_line_MHz": 60.7}, "S": {"Vzz_1e21_V_per_m2": 2.71, "asymmetry": 0.0, "isotope": "33S", "quadrupole_coupling_size_MHz": 4.56, "highest_NQR_line_MHz": 2.28}}}, "ground_state": {"method": "r²SCAN+rVV10", "program": "dft", "energy_above_hull_meV_per_atom": 7, "magnetic_order": "none"}, "notes_on_the_results": {"notes": ["By Löwdin's projections, Bi's p orbital along the axis of Vzz holds 1.16 electrons, and the two across it 1.36 each on average. These counts move charge from anions to cations, so they compare only between sites with like neighbours, and to about 0.03 electron. In our tests such counts followed large changes of a gradient, but not always those of about 10%.", "At Ba, Sc and S, a coarser mesh of k-points may change the gradient by up to a quarter, or by 0.04 × 10²¹ V/m² where it is small.", "Where the asymmetry is near 1, Vzz's sign and axis say little."]}, "run_times": {"this_property": ["r²SCAN+rVV10 single point with electric field gradients (6 atoms, 2,268 k-points, 800 eV cutoff): 32 s on 16 vCPUs (AMD EPYC).", "r²SCAN+rVV10 single point with electric field gradients (6 atoms, 1,134 k-points, 800 eV cutoff): 50 s on 4 vCPUs (AMD EPYC).", "r²SCAN+rVV10 single point (6 atoms, 490 k-points): 15 s on 4 vCPUs (AMD EPYC).", "Together these used 13 vCPU-minutes."]}}